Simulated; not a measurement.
{"property": "core-level binding energies and their shifts (XPS)", "surface": "TiN(111), with a full layer of O in the places of the next N, and H on one O in three", "species": "TiCl4 (titanium tetrachloride), adsorbed whole. Its Ti is bonded to 1 O of the surface. It accepts 3 hydrogen bonds.", "structure_from": "r²SCAN+rVV10 in our DFT code relaxed it, after a search with a learned potential. It's the lowest structure found in which the adsorbate stays whole, and its reactions, which may lead lower, weren't searched for. In that functional it lies at -0.91 eV from the clean slab and the free adsorbate.", "series": ["Core levels after adsorption of the compounds MCl4 on TiN(111), with a full layer of O in the places of the next N, and H on one O in three, changing the central atom M", "Core levels after adsorption of TiCl4 on the metals, nitrides and oxides that meet in selective deposition, changing the surface", "Core levels after adsorption of TiCl4 on TiN(111), changing how the surface is ended"], "slab": "The slab was cut from the bulk crystal, with 7 atomic layers, of which 4 are Ti. The lowest 3 are held at the bulk's places. A held layer of O covers its back. Here its cell has 49 Ti, 36 N, 24 O, 4 H and 4 Cl in all, on 0.93 nm², which makes 1.08 of the added species per nm². The full, ordered layer is an idealised ending.", "definition": "A binding energy is the energy that takes one electron out of that atom's core shell, with the other electrons relaxed and the nuclei held, as in the main line of an X-ray photoelectron spectrum (XPS). It counts from the Fermi level. For a shift from a gas, the clean face's work function is added. A shift is this line less the other, so that a positive one is a higher binding energy. Its initial-state part is the change in the depth of the shell's Kohn–Sham level without a hole, and its final-state part is the rest, which is negative where the hole is better screened. Satellites, multiplets and vibrations are left out.", "method": "Plane-wave PAW DFT in VASP 6.6.1, in r²SCAN, RPBE and PBEsol, all on that one structure, with a cutoff of 450 eV, real-space projectors, Gaussian smearing of 0.15 eV, a shifted 3×3 mesh, and the Coulomb kernel cut off across the vacuum. The PAW files are Ti_sv, N_GW, O, H and Cl_GW. Each energy is the difference of two self-consistent total energies, with and without the hole (ΔSCF). The hole is spherical and has no spin, and the rest of the core is frozen. The runs have no spin. The electron goes to the Fermi level. Our own classical correction, for a charge and its mirror image with the calculated dipole, takes out the repulsion of the hole's periodic images. Charges are Bader's, from critic2, and count the hole's own. They're only a rough guide to a shift, since a hole makes its atom's basin swell, and the border between two atoms of one element moves easily. So a species' gain of Bader electrons overstates what the hole draws from the slab, most of all where its atom is bonded to the surface. A bond here is a distance within about 0.4 Å of the sum of two covalent radii.", "scale": "The calculation gives only differences, so each functional is made to match one measured line of each element, which no shift depends on: Ti 2p3/2 at 453.8 eV from the Fermi level in titanium (as given by the X-Ray Data Booklet); Cl 2p3/2 at 207.39 eV in HCl gas (as given by Beach, 1985); O 1s at 539.9 eV in H2O gas (as given by Ozaki et al., 2016); N 1s at 405.52 eV in NH3 gas (as given by Jana and Herbert, 2023).", "known_errors": "Our lab check was on faces of metals, clean and with atoms or small molecules. r²SCAN missed 19 measured shifts of the substrate's own top atoms by 0.07 eV on average, or 20% of their mean size (RPBE by 0.06 eV and PBEsol by 0.06 eV), and by 0.1 at most, and had the right sign in 15 of the 15 of 0.2 eV or more. It missed 34 binding energies by 0.20 eV on average, or 0.05% (RPBE by 0.26 eV and PBEsol by 0.27 eV), and by 0.7 at most. In a change of those from one species or surface to another it missed by 0.29 eV, or 23% of the changes' mean size. That met our own marks. It had no case like this one, with such a species on this sort of substrate, so these values' errors may be larger. A transition metal's own line in a compound is less sure: r²SCAN missed 6 measured shifts of Ti, Cr, Fe and Co between gases by 0.45 eV on average, or 18% (HSE06 by 0.30 eV). The scale of Ti is set in a metallic crystal, and carries over to other materials less well. On such scales r²SCAN's binding energies of gases were off from measurements by -0.1 to +0.1 eV for Sn, -1.2 to -0.3 eV for Ti, -1.1 to -0.3 eV for Cr, +0.3 to +0.4 eV for Fe and +0.2 to +0.9 eV for Co (at most 0.3%), and no other element was tested. A distance between such a line and another element's has that error too, and shifts between like compounds should be surer. On the molecules by which we chose the PAW files, r²SCAN's shifts differed on average from those of all-electron PySCF, whose whole core relaxes, by 0.09 eV for Ti (3%; 3 molecules; 0.10 eV in the final-state part alone), 0.09 eV for Cl (3%; 7 molecules; 0.03 eV in the final-state part alone), 0.03 eV for O (2%; 8 molecules; 0.05 eV in the final-state part alone) and 0.04 eV for N (1%; 8 molecules; 0.02 eV in the final-state part alone). In tests on Al, Cu or Ru, a line moved by 0.02 eV on average and 0.07 at most with the holes twice as far apart, at the same coverage (6 holes, in PBEsol); by 0.01 eV on average and 0.02 at most with a finer k-mesh (6 holes, in PBEsol); by 0.04 eV on average and 0.14 at most with a cutoff of 600 eV and exact projectors (6 holes, in r²SCAN). At the top of a tall species the holes' distance moved one by 0.11 eV. No thicker slab of a metal was tested. No shift of a surface species from a free molecule was checked against measurements, and such a one also has the error of the face's vacuum level. The lines are for this coverage, and include the field of the species in the other cells. In three PBEsol tests outside metals, a quarter of the coverage moved a line by 0.14 to 0.37 eV, or 14 to 27% of the species' change to the vacuum level. A line also depends on its structure: bonds 0.02 Å shorter moved one molecule's Hf 4f by 0.22 eV.", "substrate": {"about": "Its own lines are of a hole in a supercell of 128 atoms of the bulk crystal, at the slab's calculated lattice. The scales' crystals have lattices of their own, so even a pure metal's line can differ a little from the one that sets its scale.", "binding_energy_eV": {"Ti 2p3/2": {"r²SCAN": 454.73, "RPBE": 454.75, "PBEsol": 454.76}, "N 1s": {"r²SCAN": 397.22, "RPBE": 397.22, "PBEsol": 397.43}}, "clean_face's_work_function_eV": {"r²SCAN": 3.48, "RPBE": 3.35, "PBEsol": 3.56}, "work_function_with_the_species_in_r²SCAN_eV": 5.63}, "lines": [{"line": "Ti 2p3/2", "atom": "Ti1", "which_is": "Ti in TiCl4, bonded to 4 Cl, and to O of the surface", "atoms_like_it_with_itself": 1, "bond_lengths_ang": {"Cl": [2.24, 2.32, 2.32, 2.32], "surface O": [1.9]}, "height_over_the_clean_face's_outermost_heavy_atom_ang": 2.1, "doubt": "So cases with and without spin compare poorly.", "binding_energy_eV": {"RPBE": 456.01, "PBEsol": 456.01}, "shifts": [{"from": "the substrate's own line", "eV": {"RPBE": 1.26, "PBEsol": 1.25}, "initial-state_part_in_r²SCAN_eV": 1.58, "final-state_part_in_r²SCAN_eV": -0.13}, {"from": "free TiCl4's Ti bonded to 4 Cl", "eV": {"RPBE": -5.24, "PBEsol": -4.99}, "initial-state_part_in_r²SCAN_eV": -1.56, "final-state_part_in_r²SCAN_eV": -3.74}], "in_r²SCAN": {"bader_charge_without_and_with_the_hole_e": [2.07, 1.72], "species'_gain_of_bader_electrons_with_the_hole": 1.17, "correction_for_the_hole's_images_already_included_eV": 0.0}}, {"line": "Cl 2p3/2", "atom": "Cl2", "which_is": "Cl in TiCl4, bonded to Ti", "atoms_like_it_with_itself": 4, "bond_lengths_ang": {"Ti": [2.24]}, "height_over_the_clean_face's_outermost_heavy_atom_ang": 2.7, "binding_energy_eV": {"r²SCAN": 197.91, "RPBE": 197.91, "PBEsol": 197.97}, "shifts": [{"from": "free TiCl4's Cl bonded to Ti", "eV": {"r²SCAN": -4.63, "RPBE": -4.65, "PBEsol": -4.5}, "initial-state_part_in_r²SCAN_eV": -2.54, "final-state_part_in_r²SCAN_eV": -2.09}], "in_r²SCAN": {"bader_charge_without_and_with_the_hole_e": [-0.53, 0.04], "species'_gain_of_bader_electrons_with_the_hole": 0.68, "range_of_the_like_atoms'_initial-state_shifts_from_this_one_eV": [0.0, 0.14], "correction_for_the_hole's_images_already_included_eV": -0.07}}, {"line": "O 1s", "atom": "O3", "which_is": "surface O bonded to 3 Ti, and to Ti of the species", "atoms_like_it_with_itself": 1, "bond_lengths_ang": {"Ti": [2.14, 2.14, 2.16], "species Ti": [1.9]}, "height_over_the_clean_face's_outermost_heavy_atom_ang": 0.1, "binding_energy_eV": {"r²SCAN": 531.27, "RPBE": 531.1, "PBEsol": 531.36}, "in_r²SCAN": {"bader_charge_without_and_with_the_hole_e": [-1.29, -0.83], "correction_for_the_hole's_images_already_included_eV": -0.01}}], "agreement_of_the_functionals": {"shifts_whose_sign_they_agree_on": 3, "shifts_whose_sign_they_disagree_on": 0, "their_mean_span": "0.22 eV, or 6% of the shifts' mean size"}, "clean_face's_top_atoms'_binding_energies_in_r²SCAN_eV": ["O bonded to H and 3 Ti, 0.0 Å deep: 532.67", "Ti bonded to 3 O and 3 N, 1.1 Å deep: 455.04", "O bonded to 3 Ti, 0.1 Å deep: 530.14", "Ti bonded to 6 N, 3.6 Å deep: 454.60"], "structure": {"about": "In Å, with z along the outward normal. The atoms with lines are numbered, and the rest of the species and the slab's nearest atoms follow.", "cell_ang": [[10.347, 0.0, 0.0], [-5.174, 8.961, 0.0], [0.0, 0.0, 23.0]], "atoms": ["Ti1 0.00 0.00 0.00", "Cl2 -1.86 -1.07 0.65", "O3 0.04 0.03 -1.90", "Cl 1.14 -1.96 0.50", "Cl 1.90 1.10 0.75", "Cl -1.12 1.97 0.49", "H 2.56 1.48 -1.09", "H -2.39 1.60 -1.10", "H 0.20 -2.87 -1.10", "Ti -1.66 -0.01 -3.19", "Ti 0.95 -1.42 -3.19", "Ti 0.87 1.55 -3.19", "O 2.65 1.53 -2.08", "O -2.54 -1.47 -2.20", "O -2.54 1.53 -2.07", "O 0.05 -2.97 -2.07", "N -0.80 -1.47 -4.36", "N -0.82 1.53 -4.36", "N 1.78 0.04 -4.36", "O 0.06 3.03 -2.19", "O 2.65 -1.45 -2.19"]}, "run_times": ["the ground state of a slab in VASP, in PBEsol and then RPBE and then r²SCAN (117 atoms): 3,386 s on 16 vCPUs (AMD EPYC).", "a core hole of a slab in VASP, in PBEsol and then RPBE and then r²SCAN, 3 runs (117 atoms): 4,554 to 7,652 s each on 16 vCPUs (AMD EPYC)."]}